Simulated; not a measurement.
{"formula": "HfO2", "crystal": "monoclinic HfO2", "space_group": "P2_1/c", "property": "how much a point defect lowers the lattice thermal conductivity", "of": {"defect": "S on O's site", "site": "4e (0.4295, 0.1655, 0.6568)", "charge": 0, "unpaired_electrons": 0, "guest's_distance_from_that_site_in_r²SCAN_Å": 0.69, "masses_amu": {"S": 32.1, "O": 16.0}, "1e20_per_cm3_as_percent_of_the_atoms": 0.11}, "series": ["Defects on O's site in monoclinic HfO2, at a charge of 0, as scatterers of heat", "S on O's site in monoclinic HfO2, at each charge, as a scatterer of heat", "S on O's site in different crystals, at a charge of 0, as a scatterer of heat"], "method": {"programs": "VASP 6.6.1 for the forces, phono3py 4.13 for three-phonon scattering and the Boltzmann equation, FourPhonon 1.3 for four-phonon scattering, and our own scripts for the sum over the three lowest branches, isotope scattering (by Tamura's formula), relaxations, force constants and T-matrix", "steps": ["The defect's spin and starting structure were taken from a separate search of ours in VASP, among several structures.", "It was relaxed in r²SCAN in supercells of 72 and 144 sites, and from r²SCAN's structure in HSE06 and in PBEsol in 72, each at that method's own lattice constants. Its distances and stretching constants are given for the large supercell in r²SCAN, and for the small one in the other two.", "In each of those, force constants were calculated for the guest and its first neighbours, and for any far-moved or spin-bearing atoms and their neighbours, by moves of ±0.02 Å, with symmetry used for equivalent atoms. In r²SCAN's small supercell that was done for the nearest 19 atoms, out to about the second neighbours, and every method takes the outer ones' part from there. HSE06 and PBEsol take the change from the small supercell to the large one from r²SCAN. Further out, to about 9 Å, the change in the force constants comes from the defect's strain and the pure crystal's third-order constants.", "Each phonon's rate of scattering is the T-matrix's, which holds to all orders for one defect in an endless crystal (after Mingo and others, 2010). It's averaged over the defect's orientations, multiplied by the concentration, and added to the phonon's other rates. A rate that is given for a frequency is a weighted mean over the phonons within about 12% of it, each scaled to it as the fourth power (or within about 20% and as the square, for the pure crystal's). So near a sharp resonance it can be far from the rate at that very frequency. Mass and bonds interfere, so their separate parts don't add up to the whole. A resonance here is a frequency at which one scattering channel's phase shift rises through an odd multiple of π/2, where that channel scatters as strongly as it can. It may be sharp or very broad, and is counted only if the shift goes on by at least 0.1π before it falls back. The shifts are found with the crystal's spectrum smoothed over about 0.2% of its highest frequency, so a resonance that needs a sharper feature of that spectrum, such as a flat band's edge, isn't counted. In 200 tests on coarser grids of frequencies and wavevectors, 96% gave the same result within 3%. In the others the lowest resonance moved by up to 60%, or was found on only one grid.", "The pure crystal was relaxed in each method, at 0 K and with no thermal expansion. HSE06's was relaxed in r²SCAN with the hybrid's change in the forces and stress added, as found in a supercell of 72 atoms.", "Its harmonic force constants come from moving each atom by ±0.02 Å, in r²SCAN in a supercell of 144 atoms. HSE06's and PBEsol's are those, plus the method's own difference from r²SCAN in 72 atoms. Each supercell has one k-point, away from Γ, and a cutoff of 420 eV. The dipoles' long-range part has VASP's Born charges in PBEsol, and the electronic permittivity in r²SCAN from our DFT code. It's multiplied by 1.03 in HSE06 and 0.92 in PBEsol, as fitted to their distant force constants.", "Its third- and fourth-order constants were fitted to the forces in small, randomly shaken supercells, in r²SCAN and in PBEsol. HSE06 has no fit of its own. It takes r²SCAN's, with the third order multiplied by 1.02, the ratio of the two methods' cubic forces in one shaken supercell.", "The conductivity is the lattice's alone, with three-phonon, four-phonon and natural isotope scattering, and is a mean over directions unless one is named. Relaxation times were summed over a mesh of 2,197 wavevectors, except in the three lowest branches, which our own script summed over 6,000 distinct ones that crowd towards Γ. There the three- and four-phonon rates are interpolated, with the three-phonon ones near Γ calculated on meshes two and four times as fine. For longer waves than were calculated, both are taken to fall as the square of the frequency. What the full solution of the Boltzmann equation adds to the relaxation times' result was taken from a mesh of 125 wavevectors, and the tunnelling between branches was added."], "known_error": "This method missed our pass mark against measurements at 300 K. For 11 impurities that give few free carriers, r²SCAN's added thermal resistivity is typically off by a factor of 1.6, either way, where the mark was 1.5. The worst three are off by 2.5 to 3, and the conductivity itself typically by 22%. Of 21 pairs of their samples that differ clearly, 15 are in the right order. A twelfth impurity gave no result. No oxide is in that check. The change in the force constants is cut off beyond the nearest atoms, in every method alike. Against r²SCAN's own forces for a frozen sound wave, on ten dopants, that put the bonds' part of the scattering off by about 10% in the middle of the acoustic band, and by a typical factor of 1.5 (2.7 at worst) at the lowest frequencies tested, either way. Against published calculations of 12 defects, r²SCAN's added resistivity is within 40% for nine. For three shallow dopants it's about two to four times smaller than theirs, which we haven't explained."}, "results": {"r²SCAN": {"mean_conductivity_at_300_K_W_per_m_K": {"pure": 13.1, "1e17 per cm³": 13.1, "1e18 per cm³": 13.1, "1e19 per cm³": 12.8, "1e20 per cm³": 11.1, "1e21 per cm³": 6.52}, "defects_per_cm3_that_lower_it_by": {"a tenth": 5.9e+19, "half": 9.9e+20}, "with_1e20_defects_per_cm3": {"fall_at_300_K_percent": 15, "added_thermal_resistivity_at_300_K_m_K_per_kW": 14, "conductivity_at_300_K_with_part_of_the_scattering_W_per_m_K": {"the change of mass alone": 12.9, "the change of the bonds alone": 11.2}, "other_conductivities_W_per_m_K": {"along a, at 300 K": {"pure": 13.1, "with_defects": 11.1}, "along b, at 300 K": {"pure": 14.9, "with_defects": 12.6}, "across a and b, at 300 K": {"pure": 11.2, "with_defects": 9.56}, "at 200 K": {"pure": 21.7, "with_defects": 16.6}, "at 400 K": {"pure": 9.51, "with_defects": 8.48}, "at 600 K": {"pure": 6.32, "with_defects": 5.89}, "with boundaries that limit free paths to 20 nm, at 300 K": {"pure": 5.41, "with_defects": 4.72}, "with boundaries that limit free paths to 100 nm, at 300 K": {"pure": 8.42, "with_defects": 7.05}, "with boundaries that limit free paths to 1000 nm, at 300 K": {"pure": 11.4, "with_defects": 9.49}}, "below_which_half_of_the_heat_is_carried_by_relaxation_times_at_300_K": {"frequency_THz": {"pure": 2.3}, "free_path_nm": {"pure": 41}}, "mean_scattering_rates_of_phonons_at_300_K_per_ns": {"1.5 THz": {"by_the_defects": 2.2, "by_their_mass_alone": 0.011, "by_their_bonds_alone": 2.2, "in_the_pure_crystal": 40}, "2 THz": {"by_the_defects": 9.5, "by_their_mass_alone": 0.034, "by_their_bonds_alone": 9.2, "in_the_pure_crystal": 61}, "3 THz": {"by_the_defects": 54, "by_their_mass_alone": 0.26, "by_their_bonds_alone": 50, "in_the_pure_crystal": 120}, "4 THz": {"by_the_defects": 66, "by_their_mass_alone": 2.5, "by_their_bonds_alone": 63, "in_the_pure_crystal": 180}, "6 THz": {"by_the_defects": 100, "by_their_mass_alone": 16, "by_their_bonds_alone": 110, "in_the_pure_crystal": 330}, "8 THz": {"by_the_defects": 120, "by_their_mass_alone": 28, "by_their_bonds_alone": 120, "in_the_pure_crystal": 670}}}, "lowest_resonance": {"frequency_THz": 5.6}, "the_guest's_neighbours": [{"to": "1 Hf", "distance_Å": 2.36, "stretching_constant_eV_per_Å2": 12.1}, {"to": "1 Hf", "distance_Å": 2.36, "stretching_constant_eV_per_Å2": 11.2}, {"to": "1 Hf", "distance_Å": 2.53, "stretching_constant_eV_per_Å2": 5.3}, {"to": "1 O", "distance_Å": 2.68, "stretching_constant_eV_per_Å2": 4.4}, {"to": "1 O", "distance_Å": 2.85, "stretching_constant_eV_per_Å2": 2.9}], "O's_neighbours_in_the_pure_crystal": [{"to": "1 Hf", "distance_Å": 2.03, "stretching_constant_eV_per_Å2": 7.6}, {"to": "1 Hf", "distance_Å": 2.04, "stretching_constant_eV_per_Å2": 6.7}, {"to": "1 Hf", "distance_Å": 2.13, "stretching_constant_eV_per_Å2": 3.9}, {"to": "1 O", "distance_Å": 2.52, "stretching_constant_eV_per_Å2": 4.9}, {"to": "1 O", "distance_Å": 2.56, "stretching_constant_eV_per_Å2": 4.6}], "principal_stiffnesses_against_moving_that_atom_alone_eV_per_Å2": {"S": [6.8, 12.9, 32.1], "O in the pure crystal": [5.1, 15.2, 26.8]}}, "HSE06": {"mean_conductivity_at_300_K_W_per_m_K": {"pure": 13.0, "1e17 per cm³": 13.0, "1e18 per cm³": 13.0, "1e19 per cm³": 12.8, "1e20 per cm³": 11.0, "1e21 per cm³": 6.45}, "defects_per_cm3_that_lower_it_by": {"a tenth": 5.7e+19, "half": 9.6e+20}, "with_1e20_defects_per_cm3": {"fall_at_300_K_percent": 16, "added_thermal_resistivity_at_300_K_m_K_per_kW": 14, "conductivity_at_300_K_with_part_of_the_scattering_W_per_m_K": {"the change of mass alone": 12.9, "the change of the bonds alone": 11.1}, "other_conductivities_W_per_m_K": {"along a, at 300 K": {"pure": 13.2, "with_defects": 11.1}, "along b, at 300 K": {"pure": 14.6, "with_defects": 12.3}, "across a and b, at 300 K": {"pure": 11.4, "with_defects": 9.63}, "at 200 K": {"pure": 21.7, "with_defects": 16.4}, "at 400 K": {"pure": 9.49, "with_defects": 8.43}, "at 600 K": {"pure": 6.31, "with_defects": 5.88}, "with boundaries that limit free paths to 20 nm, at 300 K": {"pure": 5.4, "with_defects": 4.7}, "with boundaries that limit free paths to 100 nm, at 300 K": {"pure": 8.4, "with_defects": 7.0}, "with boundaries that limit free paths to 1000 nm, at 300 K": {"pure": 11.3, "with_defects": 9.42}}, "below_which_half_of_the_heat_is_carried_by_relaxation_times_at_300_K": {"frequency_THz": {"pure": 2.3}, "free_path_nm": {"pure": 41}}, "mean_scattering_rates_of_phonons_at_300_K_per_ns": {"1.5 THz": {"by_the_defects": 2.2, "by_their_mass_alone": 0.01, "by_their_bonds_alone": 2.2, "in_the_pure_crystal": 40}, "2 THz": {"by_the_defects": 9.7, "by_their_mass_alone": 0.032, "by_their_bonds_alone": 9.3, "in_the_pure_crystal": 61}, "3 THz": {"by_the_defects": 57, "by_their_mass_alone": 0.23, "by_their_bonds_alone": 53, "in_the_pure_crystal": 120}, "4 THz": {"by_the_defects": 67, "by_their_mass_alone": 2.3, "by_their_bonds_alone": 65, "in_the_pure_crystal": 190}, "6 THz": {"by_the_defects": 100, "by_their_mass_alone": 16, "by_their_bonds_alone": 110, "in_the_pure_crystal": 330}, "8 THz": {"by_the_defects": 120, "by_their_mass_alone": 26, "by_their_bonds_alone": 120, "in_the_pure_crystal": 670}}}, "lowest_resonance": {"frequency_THz": 5.6}, "the_guest's_neighbours": [{"to": "1 Hf", "distance_Å": 2.36, "stretching_constant_eV_per_Å2": 12.3}, {"to": "1 Hf", "distance_Å": 2.37, "stretching_constant_eV_per_Å2": 10.9}, {"to": "1 Hf", "distance_Å": 2.54, "stretching_constant_eV_per_Å2": 5.1}, {"to": "1 O", "distance_Å": 2.68, "stretching_constant_eV_per_Å2": 4.4}, {"to": "1 O"}], "O's_neighbours_in_the_pure_crystal": [{"to": "1 Hf", "distance_Å": 2.03, "stretching_constant_eV_per_Å2": 7.2}, {"to": "1 Hf", "distance_Å": 2.04, "stretching_constant_eV_per_Å2": 6.5}, {"to": "1 Hf", "distance_Å": 2.12, "stretching_constant_eV_per_Å2": 4.1}, {"to": "1 O", "distance_Å": 2.52, "stretching_constant_eV_per_Å2": 5.0}, {"to": "1 O", "distance_Å": 2.55, "stretching_constant_eV_per_Å2": 5.0}], "principal_stiffnesses_against_moving_that_atom_alone_eV_per_Å2": {"S": [6.8, 13.0, 32.3], "O in the pure crystal": [5.2, 15.7, 27.0]}}, "PBEsol": {"mean_conductivity_at_300_K_W_per_m_K": {"pure": 13.2, "1e17 per cm³": 13.2, "1e18 per cm³": 13.2, "1e19 per cm³": 13.0, "1e20 per cm³": 11.3, "1e21 per cm³": 6.76}, "defects_per_cm3_that_lower_it_by": {"a tenth": 6.4e+19, "half": "over 1e21"}, "with_1e20_defects_per_cm3": {"fall_at_300_K_percent": 14, "added_thermal_resistivity_at_300_K_m_K_per_kW": 13, "conductivity_at_300_K_with_part_of_the_scattering_W_per_m_K": {"the change of mass alone": 13.1, "the change of the bonds alone": 11.4}, "other_conductivities_W_per_m_K": {"along a, at 300 K": {"pure": 13.0, "with_defects": 11.1}, "along b, at 300 K": {"pure": 15.4, "with_defects": 13.2}, "across a and b, at 300 K": {"pure": 11.3, "with_defects": 9.7}, "at 200 K": {"pure": 22.2, "with_defects": 17.2}, "at 400 K": {"pure": 9.56, "with_defects": 8.58}, "at 600 K": {"pure": 6.33, "with_defects": 5.93}, "with boundaries that limit free paths to 20 nm, at 300 K": {"pure": 5.37, "with_defects": 4.7}, "with boundaries that limit free paths to 100 nm, at 300 K": {"pure": 8.44, "with_defects": 7.13}, "with boundaries that limit free paths to 1000 nm, at 300 K": {"pure": 11.4, "with_defects": 9.65}}, "below_which_half_of_the_heat_is_carried_by_relaxation_times_at_300_K": {"frequency_THz": {"pure": 2.3}, "free_path_nm": {"pure": 42}}, "mean_scattering_rates_of_phonons_at_300_K_per_ns": {"1.5 THz": {"by_the_defects": 2.2, "by_their_mass_alone": 0.011, "by_their_bonds_alone": 2.2, "in_the_pure_crystal": 40}, "2 THz": {"by_the_defects": 9.4, "by_their_mass_alone": 0.036, "by_their_bonds_alone": 9.2, "in_the_pure_crystal": 60}, "3 THz": {"by_the_defects": 47, "by_their_mass_alone": 0.33, "by_their_bonds_alone": 44, "in_the_pure_crystal": 120}, "4 THz": {"by_the_defects": 61, "by_their_mass_alone": 3.3, "by_their_bonds_alone": 58, "in_the_pure_crystal": 180}, "6 THz": {"by_the_defects": 98, "by_their_mass_alone": 16, "by_their_bonds_alone": 100, "in_the_pure_crystal": 320}, "8 THz": {"by_the_defects": 120, "by_their_mass_alone": 29, "by_their_bonds_alone": 120, "in_the_pure_crystal": 670}}}, "lowest_resonance": {"frequency_THz": 5.4}, "the_guest's_neighbours": [{"to": "1 Hf", "distance_Å": 2.37, "stretching_constant_eV_per_Å2": 11.7}, {"to": "1 Hf", "distance_Å": 2.38, "stretching_constant_eV_per_Å2": 10.2}, {"to": "1 Hf", "distance_Å": 2.55, "stretching_constant_eV_per_Å2": 4.4}, {"to": "1 O", "distance_Å": 2.68, "stretching_constant_eV_per_Å2": 4.0}, {"to": "1 O"}], "O's_neighbours_in_the_pure_crystal": [{"to": "1 Hf", "distance_Å": 2.03, "stretching_constant_eV_per_Å2": 7.2}, {"to": "1 Hf", "distance_Å": 2.04, "stretching_constant_eV_per_Å2": 6.7}, {"to": "1 Hf", "distance_Å": 2.12, "stretching_constant_eV_per_Å2": 4.1}, {"to": "1 O", "distance_Å": 2.52, "stretching_constant_eV_per_Å2": 4.6}, {"to": "1 O", "distance_Å": 2.56, "stretching_constant_eV_per_Å2": 4.5}], "principal_stiffnesses_against_moving_that_atom_alone_eV_per_Å2": {"S": [6.9, 11.8, 30.0], "O in the pure crystal": [4.8, 14.6, 26.2]}}}, "structure": {"host": {"cell_in_Å": {"r²SCAN": {"a": 5.09, "b": 5.158, "c": 5.266, "β": 99.473}, "HSE06": {"a": 5.091, "b": 5.147, "c": 5.263, "β": 99.523}, "PBEsol": {"a": 5.075, "b": 5.156, "c": 5.243, "β": 99.625}}, "sites_in_r²SCAN": [["Hf", "4e", 0.2237, 0.0417, 0.2922], ["O", "4e", 0.0523, 0.7422, 0.5209], ["O", "4e", 0.4295, 0.1655, 0.6568]], "starting_structure": "a measured one from the Crystallography Open Database"}, "the_guest's_place_in_r²SCAN_as_fractions_of_the_cell": [0.399, 0.097, 0.759], "nearby_atoms_in_r²SCAN_in_Å_from_the_guest_with_x_along_a_and_y_in_the_plane_of_a_and_b": [["S", 0.0, 0.0, 0.0], ["Hf", -1.07, 2.09, 0.26], ["Hf", 2.2, -0.82, -0.25], ["Hf", -0.49, -0.33, -2.46], ["O", 1.0, -2.46, 0.34], ["O", -2.07, 0.88, -1.47], ["O", -0.35, 1.48, 2.3], ["O", -1.6, -1.9, -1.29], ["O", 1.29, -1.32, -2.16], ["O", -2.57, 0.81, 1.17], ["O", 2.65, 0.73, 1.16], ["O", -2.0, -1.75, 1.34], ["Hf", -1.33, -0.25, 2.72], ["O", 0.76, 2.93, 0.44], ["Hf", -3.09, -0.69, -0.28], ["O", 0.41, -1.3, 2.96], ["O", 0.66, 1.22, -3.07], ["Hf", -0.88, -3.3, 0.15], ["O", 3.05, 0.79, -1.45]]}, "notes": {"on all the methods": ["These values are for this defect alone, spread at random, with no clusters or precipitates. The higher concentrations may be far more than the crystal can dissolve.", "In r²SCAN the guest has moved 0.7 Å off the site of the O that it replaces, so it isn't a plain substitution.", "Spin–orbit coupling is left out.", "In r²SCAN, the added resistivity at 1e20 per cm³ changes by 0.74% without the finest mesh of wavevectors, by relaxation times, and by 3.1% if the second neighbours' own force constants come from the strain alone.", "One of the pure crystal's shear moduli can be found from its long waves in two ways, which elasticity requires to agree. As speeds of sound, they differ by 9% in r²SCAN, probably from errors in the supercell's most distant force constants. ", "The fit of r²SCAN's third-order constants leaves 9.4% of the cubic forces unexplained, against 3 to 6% in most of our crystals, so the pure crystal's scattering is less sure.", "The pure crystal's own force constants and scattering rates were calculated once beforehand, in 731 core-hours, which the runs below leave out."]}, "run_times": ["r²SCAN relaxation in VASP (72 atoms): 647 s on 16 vCPUs (AMD EPYC).", "r²SCAN force constants in VASP, 4 runs (72 atoms): 1,673 to 2,948 s each on 16 vCPUs (AMD EPYC).", "the change in the force constants, and the supercell's stability, 4 runs: 2 s each on 4 vCPUs (AMD EPYC).", "r²SCAN relaxation in VASP (144 atoms): 1,496 s on 32 vCPUs (AMD EPYC).", "r²SCAN force constants in VASP, 6 runs (144 atoms): 1,099 to 3,746 s each on 32 vCPUs (AMD EPYC, Intel Xeon).", "the T-matrix, and the Boltzmann equation in phono3py, 3 runs: 159 to 189 s each on 16 vCPUs (AMD EPYC, Intel Xeon).", "the scattering's phase shifts, for any resonances, 3 runs: 70 to 109 s each on 16 vCPUs (AMD EPYC).", "HSE06 relaxation in VASP (72 atoms): 1,043 s on 16 vCPUs (AMD EPYC).", "HSE06 force constants in VASP, 11 runs (72 atoms): 1,541 to 3,080 s each on 16 vCPUs (AMD EPYC, Intel Xeon).", "PBEsol relaxation in VASP (72 atoms): 177 s on 16 vCPUs (AMD EPYC).", "PBEsol force constants in VASP (72 atoms): 1,854 s on 16 vCPUs (AMD EPYC)."]}